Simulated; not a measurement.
{"material": "amorphous SiO₂/largely crystalline HfO₂ with an oxide layer of 75% Rb and 25% Mg", "family": "dipole layers between amorphous silica and largely crystalline hafnia", "design": {"dopant": "Rb", "codopant": "Mg", "share": 25}, "added_cations_1e14_per_cm2": {"Mg": 1.81, "Rb": 5.44}, "method": "Learned potentials made this structure. NEP89 quenched the two films, and PET-MAD relaxed them, and then, with every mass set to 25 u, melted the middle of the stack at 5000 K, held it at 3200 K for 4.5 ps, cooled it to 1400 K in 9 ps and then to 100 K, and relaxed it. r²SCAN at 500 eV (PAW, Γ point, dipole correction) then relaxed it for up to 12 steps, towards 0.12 eV/Å. Atoms tagged 0 stayed where the potentials put them, and those tagged 2 moved as one body. The undoped stacks' and crystalline oxides' values were calculated beforehand in the DFT code, with the same PAW files. A threshold shift is the vacuum step of a blank, which is the same stack with a layer of HfO₂, less this stack's.", "check_against_measurements": "This method missed its check: for six elements, differences between mean shifts were 0.32 V off, where 0.25 was allowed and predicting no change gives 0.44. That supports a large change's direction, and not its size. The other quantities are unchecked. No measured shift was compared for Rb.", "limits": "There is no silicon channel, gate metal or fixed charge, and the layer was put at the interface by hand. The potentials have no explicit long-range electrostatics. PET-MAD's energies favour large dipoles more than r²SCAN's do, so it probably exaggerates differences between layers. The slab's free faces can set its gap. The melt's height is fixed by an assumed volume for each oxide, which the added thickness mostly repeats.", "note": "This is one small glass. Its step scatters from glass to glass by 0.6 to 1.2 V, depending on the layer, so only the mean of many is a prediction. A state's shares are as the DFT code divides it among the atoms, and another division would give other shares.", "zero_of_the_shifts": "The blank only adds HfO₂ to HfO₂, which should shift nothing, yet its vacuum step lies 0.26 ± 0.05 V from that of the stack with no layer, for an unknown cause. So the zero of these shifts is unsure by about that much, and those from the blank were mostly more negative than the measured ones.", "threshold_shift_of_all_cells_V": {"mean": -1.719, "standard_error": 0.12, "cells": 122, "mean_from_the_stack_with_no_layer": -1.463}, "r2SCAN": {"vacuum_step_hafnia_less_silica_eV": -0.048, "slab_gap_eV": 3.767, "highest_filled_state_shares": {"O": 0.95, "Si": 0.0, "Hf": 0.05, "Rb": 0.0, "Mg": 0.0}, "lowest_empty_state_shares": {"O": 0.55, "Si": 0.12, "Hf": 0.06, "Rb": 0.25, "Mg": 0.03}, "threshold_shift_V": -1.375, "largest_force_left_eV_per_angstrom": 0.119, "dopants": {"Mg": {"effective_coordination_number": 3.9, "oxygen_bond_angstrom": 1.963, "share_of_its_oxygens_on_Si": 0.88, "share_of_its_oxygens_on_Hf": 0.12}, "Rb": {"effective_coordination_number": 4.99, "oxygen_bond_angstrom": 2.931, "share_of_its_oxygens_on_Si": 0.59, "share_of_its_oxygens_on_Hf": 0.44}}, "Si_O_Si_bridges": 44, "oxygens_on_one_Si": 8, "O_O_bonds": 0}, "structure_from_the_learned_potentials": {"cell_angstrom": [10.5, 10.5, 29.0], "elements": "O O Si O O O O O O Si Si O Si Si Si O O O Si O O O Si O O O Si Si O O Si O O O Si O Si O O Si O O O O O Si O Si O Si Si O O Si Si Si O O O O O Si O O O O Si Si O O O O Hf Hf O Hf O O Hf O Hf O O Hf Hf O Hf O Hf O O O O O O Hf O O O O O Hf O Hf O O Hf Hf O O Hf O O O O O O O O O Hf O O O O Hf O O Hf Hf Hf O O Hf O Hf Hf O O O O O Hf O Rb O Rb O O Rb Mg O Rb Mg Rb Rb O", "tags": "1000010001111101010001000001111010010001110111011001110010010001001010101112121211112221212222111111221111212121222121221211221211112222222211221111111111111", "positions_angstrom": [[5.177, 4.599, 10.107], [2.27, 1.735, 8.366], [4.449, 5.534, 6.169], [8.019, 7.15, 5.176], [8.524, 3.012, 6.401], [9.861, 5.53, 10.125], [5.318, 6.712, 5.428], [0.569, 9.319, 8.616], [6.514, 10.289, 7.666], [2.974, 0.776, 9.557], [2.584, 7.284, 11.781], [5.682, 8.618, 9.568], [1.198, 4.27, 12.512], [0.743, 1.634, 11.604], [6.81, 8.898, 8.484], [7.98, 5.778, 13.259], [5.598, 1.404, 5.803], [8.333, 9.02, 9.133], [6.651, 0.181, 6.068], [6.735, 7.722, 7.374], [9.37, 0.597, 7.82], [10.212, 0.739, 12.427], [8.494, 4.187, 7.513], [1.124, 5.967, 8.292], [9.398, 8.479, 6.867], [2.342, 7.92, 7.145], [1.857, 1.486, 6.779], [9.478, 3.918, 10.121], [4.386, 0.967, 10.341], [1.918, 7.578, 13.253], [8.436, 4.405, 12.692], [7.057, 4.287, 8.214], [3.485, 5.96, 11.741], [2.818, 5.676, 6.075], [5.484, 4.293, 8.558], [1.809, 5.083, 13.794], [4.62, 2.615, 6.301], [8.17, 0.663, 5.632], [8.886, 5.684, 7.097], [5.202, 8.374, 11.08], [10.239, 2.575, 10.694], [5.782, 6.908, 11.487], [1.88, 10.378, 6.547], [3.58, 8.48, 11.339], [10.108, 4.39, 12.738], [0.933, 5.856, 9.912], [4.791, 5.529, 7.764], [1.78, 6.554, 14.604], [7.029, 1.129, 10.956], [1.972, 9.331, 7.78], [1.638, 6.504, 6.825], [8.159, 3.96, 11.062], [1.598, 2.683, 12.576], [5.02, 5.41, 11.516], [9.27, 1.555, 6.497], [6.573, 7.714, 5.754], [1.384, 7.223, 10.668], [0.367, 1.914, 6.22], [4.869, 4.063, 5.569], [7.976, 2.994, 13.383], [4.868, 2.918, 7.903], [9.285, 6.987, 6.215], [3.149, 9.836, 8.772], [5.407, 4.518, 12.73], [9.59, 3.572, 8.541], [6.321, 9.27, 5.282], [5.595, 0.757, 11.507], [9.541, 9.507, 8.123], [1.84, 0.794, 10.755], [3.066, 2.214, 5.982], [1.527, 4.678, 10.924], [0.346, 6.641, 5.824], [4.96, 4.693, 19.738], [8.571, 4.79, 19.448], [9.966, 0.392, 20.161], [3.166, 0.715, 22.287], [4.678, 3.236, 18.401], [8.416, 9.806, 21.808], [5.129, 9.921, 19.626], [6.664, 7.401, 23.821], [8.414, 1.681, 19.33], [5.83, 3.088, 15.563], [10.106, 5.871, 20.287], [6.481, 3.319, 17.34], [10.165, 5.962, 22.298], [3.162, 4.588, 23.772], [8.419, 3.298, 23.394], [3.08, 6.811, 15.532], [4.917, 8.549, 23.392], [3.447, 8.66, 19.263], [1.417, 7.078, 22.005], [4.914, 1.833, 22.001], [4.916, 7.08, 22.003], [3.164, 9.839, 23.755], [4.719, 6.035, 18.275], [8.686, 9.159, 19.677], [1.947, 3.218, 18.628], [3.236, 0.625, 20.166], [4.837, 0.542, 18.028], [6.614, 8.528, 19.619], [10.164, 7.4, 23.821], [3.166, 5.962, 22.298], [8.406, 10.365, 18.228], [1.233, 4.739, 19.561], [6.745, 0.63, 20.203], [9.736, 3.197, 19.673], [6.665, 5.965, 22.295], [3.212, 1.728, 18.509], [10.17, 2.148, 23.814], [7.042, 3.321, 19.522], [8.416, 8.552, 23.393], [8.549, 7.574, 18.028], [8.421, 4.557, 21.815], [1.42, 1.832, 21.996], [1.411, 9.804, 21.807], [8.124, 2.236, 17.367], [6.668, 9.844, 23.764], [1.617, 8.559, 17.384], [4.921, 9.805, 21.809], [10.17, 4.59, 23.772], [1.622, 9.627, 19.345], [3.166, 2.145, 23.821], [6.686, 5.868, 20.085], [0.041, 8.382, 19.363], [4.911, 4.554, 21.815], [4.915, 3.298, 23.396], [1.851, 6.198, 18.254], [6.666, 4.591, 23.766], [3.358, 7.431, 17.508], [6.555, 7.061, 18.216], [0.093, 7.07, 17.611], [3.145, 5.334, 20.262], [8.414, 7.081, 22.004], [10.168, 0.713, 22.288], [6.666, 2.151, 23.817], [1.416, 8.548, 23.392], [6.666, 0.715, 22.289], [3.168, 7.398, 23.824], [10.165, 9.842, 23.763], [8.417, 1.832, 22.001], [10.055, 5.163, 17.975], [1.717, 0.548, 17.98], [1.418, 3.297, 23.394], [1.416, 4.553, 21.813], [9.795, 3.952, 15.655], [5.329, 8.136, 17.06], [6.459, 0.011, 15.926], [5.74, 9.607, 11.956], [0.447, 6.764, 15.517], [10.219, 0.165, 16.241], [8.518, 1.726, 11.92], [5.145, 1.402, 12.902], [5.804, 6.16, 14.823], [5.96, 2.961, 13.659], [2.918, 10.451, 13.512], [8.836, 7.954, 11.843], [7.262, 5.162, 17.546]]}, "structure_after_r2SCAN": {"cell_angstrom": [10.5, 10.5, 29.0], "elements": "O O Si O O O O O O Si Si O Si Si Si O O O Si O O O Si O O O Si Si O O Si O O O Si O Si O O Si O O O O O Si O Si O Si Si O O Si Si Si O O O O O Si O O O O Si Si O O O O Hf Hf O Hf O O Hf O Hf O O Hf Hf O Hf O Hf O O O O O O Hf O O O O O Hf O Hf O O Hf Hf O O Hf O O O O O O O O O Hf O O O O Hf O O Hf Hf Hf O O Hf O Hf Hf O O O O O Hf O Rb O Rb O O Rb Mg O Rb Mg Rb Rb O", "tags": "1000010001111101010001000001111010010001110111011001110010010001001010101112121211112221212222111111221111212121222121221211221211112222222211221111111111111", "positions_angstrom": [[5.195, 4.596, 10.097], [2.27, 1.735, 8.366], [4.449, 5.534, 6.169], [8.019, 7.15, 5.176], [8.524, 3.012, 6.401], [9.891, 5.521, 10.137], [5.318, 6.712, 5.428], [0.569, 9.319, 8.616], [6.514, 10.289, 7.666], [2.992, 0.773, 9.554], [2.612, 7.372, 11.65], [5.663, 8.604, 9.527], [1.256, 4.276, 12.471], [0.803, 1.628, 11.62], [6.81, 8.898, 8.484], [8.032, 5.807, 13.094], [5.598, 1.404, 5.803], [8.334, 9.015, 9.129], [6.651, 0.181, 6.068], [6.735, 7.722, 7.374], [9.37, 0.597, 7.82], [10.228, 0.778, 12.439], [8.494, 4.187, 7.513], [1.124, 5.967, 8.292], [9.398, 8.479, 6.867], [2.342, 7.92, 7.145], [1.857, 1.486, 6.779], [9.547, 3.897, 10.12], [4.44, 0.969, 10.254], [1.901, 7.67, 13.077], [8.503, 4.39, 12.685], [7.057, 4.287, 8.214], [3.493, 6.038, 11.587], [2.818, 5.676, 6.075], [5.484, 4.293, 8.558], [1.899, 5.153, 13.676], [4.62, 2.615, 6.301], [8.17, 0.663, 5.632], [8.886, 5.684, 7.097], [5.246, 8.395, 11.057], [10.353, 2.565, 10.644], [5.809, 6.929, 11.467], [1.88, 10.378, 6.547], [3.633, 8.563, 11.286], [10.171, 4.349, 12.734], [0.956, 5.856, 9.899], [4.791, 5.529, 7.764], [1.863, 6.658, 14.421], [7.085, 1.13, 10.857], [1.972, 9.331, 7.78], [1.638, 6.504, 6.825], [8.237, 3.878, 11.056], [1.663, 2.691, 12.565], [5.019, 5.452, 11.473], [9.27, 1.555, 6.497], [6.573, 7.714, 5.754], [1.409, 7.268, 10.552], [0.367, 1.914, 6.22], [4.869, 4.063, 5.569], [7.985, 3.001, 13.359], [4.868, 2.918, 7.903], [9.285, 6.987, 6.215], [3.149, 9.836, 8.772], [5.348, 4.553, 12.693], [9.59, 3.572, 8.541], [6.321, 9.27, 5.282], [5.649, 0.759, 11.408], [9.541, 9.507, 8.123], [1.886, 0.772, 10.768], [3.066, 2.214, 5.982], [1.571, 4.681, 10.88], [0.346, 6.641, 5.824], [5.216, 4.74, 19.284], [8.838, 4.855, 18.98], [10.324, 0.47, 19.664], [3.455, 0.774, 21.796], [5.008, 3.212, 18.086], [8.704, 9.865, 21.317], [5.347, 9.999, 19.14], [6.953, 7.46, 23.331], [8.778, 1.725, 18.833], [5.757, 2.923, 15.381], [10.417, 5.939, 19.759], [6.766, 3.314, 16.945], [10.454, 6.021, 21.807], [3.45, 4.647, 23.281], [8.708, 3.356, 22.904], [3.218, 6.944, 15.237], [5.206, 8.608, 22.902], [3.628, 8.789, 18.901], [1.706, 7.137, 21.515], [5.203, 1.892, 21.511], [5.205, 7.139, 21.513], [3.452, 9.898, 23.264], [4.906, 6.12, 17.877], [8.853, 9.204, 19.242], [2.249, 3.358, 17.892], [3.486, 0.782, 19.654], [5.038, 0.556, 17.49], [6.794, 8.576, 19.204], [10.453, 7.459, 23.33], [3.455, 6.02, 21.808], [8.755, 10.372, 17.733], [1.496, 4.676, 19.108], [7.077, 0.638, 19.678], [10.099, 3.264, 19.196], [6.954, 6.024, 21.804], [3.471, 1.796, 17.946], [10.458, 2.207, 23.324], [7.419, 3.32, 19.05], [8.705, 8.611, 22.902], [8.741, 7.556, 17.756], [8.71, 4.616, 21.324], [1.709, 1.891, 21.505], [1.7, 9.863, 21.317], [8.433, 2.257, 16.877], [6.957, 9.903, 23.274], [1.773, 8.639, 17.071], [5.21, 9.864, 21.318], [10.459, 4.649, 23.282], [1.748, 9.8, 18.927], [3.454, 2.204, 23.331], [6.959, 5.905, 19.625], [0.235, 8.466, 19.05], [5.2, 4.613, 21.325], [5.204, 3.356, 22.906], [2.056, 6.253, 17.907], [6.955, 4.65, 23.276], [3.531, 7.539, 17.224], [6.734, 7.115, 17.812], [0.278, 7.098, 17.388], [3.399, 5.289, 19.794], [8.703, 7.14, 21.513], [10.456, 0.772, 21.798], [6.954, 2.21, 23.327], [1.705, 8.607, 22.902], [6.954, 0.774, 21.799], [3.457, 7.457, 23.333], [10.454, 9.901, 23.272], [8.706, 1.891, 21.511], [10.23, 5.168, 17.47], [1.921, 0.655, 17.454], [1.707, 3.356, 22.903], [1.705, 4.612, 21.322], [10.704, 3.442, 15.665], [5.5, 8.257, 16.708], [6.798, 0.077, 15.535], [5.835, 9.62, 11.897], [0.536, 6.93, 15.282], [10.477, -0.127, 15.625], [8.539, 1.771, 11.861], [5.18, 1.4, 12.785], [5.902, 6.214, 14.653], [5.954, 2.971, 13.522], [3.283, 10.329, 13.848], [9.053, 7.952, 11.855], [7.387, 5.204, 17.101]]}, "run_times": ["melt and quench of 2 cells with the learned potential PET-MAD, 64 runs (157 atoms): 2,213 to 6,063 s each on 4 vCPUs (AMD EPYC, Intel Xeon).", "r²SCAN relaxation, 122 runs (157 atoms): 121 to 1,077 s each on 16 vCPUs (AMD EPYC, Intel Xeon).", "HSE06 single point, 4 runs (157 atoms): 434 to 821 s each on 16 vCPUs (AMD EPYC, Intel Xeon)."]}